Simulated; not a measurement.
{"series": "Sn in the voids of amorphous Ti–Si–N with 43 to 50% N", "what_changes": "the share of Si", "about": "These values are gathered from the members' own records, and the series may have further members that aren't given here. A pair of members is compared in the methods that have both. The methods disagree on it if two put it in opposite orders, each by more than any stated margin, and it's otherwise too close to tell if one is within that margin. Signs are counted likewise. A percentage is null where the mean size is within the margin. Agreement between methods doesn't show that they're right.", "quantities": [{"quantity": "the mean solution energy of an extra atom that was put into a void, against its element, in eV", "methods_and_checks": ["Plane-wave PAW DFT, on paths that a learned potential proposed, in cells of 100 to 120 atoms that learned potentials quenched. The other methods are single points on them, and PBEsol's and RPBE's are scaled to their own volumes. This missed its check. It rests on three loose measurements of Cu's activation energy, with a mark of 25% on average. The last probably includes the energy of solution, and our mean top over the element is 58% under it. We found no value that we could use for amorphous Ta–N, Ta–Si–N, Ti–Si–N, W–N or a carbide. In 32 scored cases in metallic glasses the same barrier was on average 53% off, and too low in all. So these single hops' barriers and rates shouldn't be taken for those of long-range diffusion. No solution energy was checked. Sites differ, so in nitrides and carbides a case's mean solution energy has a standard error of about 0.24 eV (34% of its typical size), and its mean barrier one of 0.23 eV (18%). In other hosts those are 0.16 eV (26%) and 0.18 eV (16%)."], "members": [{"member": "amorphous TiN", "note": "3 of 4 places gave a value. In 1 of 4 places it took a host atom's site. Its record has doubts on 3 of 4 places.", "r²SCAN": 1.68, "PBEsol": 1.33, "RPBE": 1.75}, {"member": "amorphous Ti₄₂Si₈N₅₀", "note": "Its record has doubts on 1 of 6 places.", "r²SCAN": 0.81, "PBEsol": 0.35, "RPBE": 1.08}, {"member": "amorphous Ti₃₅Si₂₂N₄₃"}]}, {"quantity": "the mean barrier of the lowest single hop that was found from where it came to rest, in eV", "methods_and_checks": ["Plane-wave PAW DFT, on paths that a learned potential proposed, in cells of 100 to 120 atoms that learned potentials quenched. The other methods are single points on them, and PBEsol's and RPBE's are scaled to their own volumes. This missed its check. It rests on three loose measurements of Cu's activation energy, with a mark of 25% on average. The last probably includes the energy of solution, and our mean top over the element is 58% under it. We found no value that we could use for amorphous Ta–N, Ta–Si–N, Ti–Si–N, W–N or a carbide. In 32 scored cases in metallic glasses the same barrier was on average 53% off, and too low in all. So these single hops' barriers and rates shouldn't be taken for those of long-range diffusion. No solution energy was checked. Sites differ, so in nitrides and carbides a case's mean solution energy has a standard error of about 0.24 eV (34% of its typical size), and its mean barrier one of 0.23 eV (18%). In other hosts those are 0.16 eV (26%) and 0.18 eV (16%)."], "members": [{"member": "amorphous TiN", "note": "3 of 4 places gave a value. In 1 of 4 places it took a host atom's site. Its record has doubts on 3 of 4 places.", "r²SCAN": 2.06, "PBEsol": 1.91, "RPBE": 1.86}, {"member": "amorphous Ti₄₂Si₈N₅₀", "note": "Its record has doubts on 1 of 6 places.", "r²SCAN": 2.33, "PBEsol": 2.1, "RPBE": 2.08}, {"member": "amorphous Ti₃₅Si₂₂N₄₃"}]}, {"quantity": "the mean energy at that hop's top, against the guest's element, in eV", "methods_and_checks": ["Plane-wave PAW DFT, on paths that a learned potential proposed, in cells of 100 to 120 atoms that learned potentials quenched. The other methods are single points on them, and PBEsol's and RPBE's are scaled to their own volumes. This missed its check. It rests on three loose measurements of Cu's activation energy, with a mark of 25% on average. The last probably includes the energy of solution, and our mean top over the element is 58% under it. We found no value that we could use for amorphous Ta–N, Ta–Si–N, Ti–Si–N, W–N or a carbide. In 32 scored cases in metallic glasses the same barrier was on average 53% off, and too low in all. So these single hops' barriers and rates shouldn't be taken for those of long-range diffusion. No solution energy was checked. Sites differ, so in nitrides and carbides a case's mean solution energy has a standard error of about 0.24 eV (34% of its typical size), and its mean barrier one of 0.23 eV (18%). In other hosts those are 0.16 eV (26%) and 0.18 eV (16%)."], "members": [{"member": "amorphous TiN", "note": "3 of 4 places gave a value. In 1 of 4 places it took a host atom's site. Its record has doubts on 3 of 4 places.", "r²SCAN": 3.74, "PBEsol": 3.24, "RPBE": 3.61}, {"member": "amorphous Ti₄₂Si₈N₅₀", "note": "Its record has doubts on 1 of 6 places.", "r²SCAN": 3.14, "PBEsol": 2.44, "RPBE": 3.16}, {"member": "amorphous Ti₃₅Si₂₂N₄₃"}]}]}